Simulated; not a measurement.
{"series": "Fluorite oxides with 2 Lu on cation sites and 1 anion vacancy, in a cell of 32 formula units, as a (111) film at -2% strain", "what_changes": "the host", "about": "These values are gathered from the members' own records, and the series may have further members that aren't given here. A pair of members is compared in the methods that have both. The methods disagree on it if two put it in opposite orders, each by more than any stated margin, and it's otherwise too close to tell if one is within that margin. Signs are counted likewise. A percentage is null where the mean size is within the margin. Agreement between methods doesn't show that they're right.", "quantities": [{"quantity": "the tetragonal (P4₂/nmc) phase's energy over that of the polar phase in the film's named orientation, in meV per formula unit"}, {"quantity": "the best-oriented polar phase's energy over that of the polar phase in the film's named orientation, in meV per formula unit"}, {"quantity": "the polar phase's gap, in eV", "methods_and_checks": ["DFT, from structures that the learned potential PET-MAD proposed. Each semilocal functional has its own relaxations, and any other method is a single point on those of r²SCAN+rVV10. A film is a bulk cell, strained from its own composition's stress-free polar phase. The gap counts a defect's level. The nearest checks against measurements follow. The HSE06 gap, against a film of Hf0.5Zr0.5O2: 6% too high on 1 value (mark 10%). This met our marks."], "members": [{"member": "Hf0.5Zr0.5O2", "r²SCAN+rVV10": 3.76, "r²SCAN": 3.86, "PBEsol": 3.36, "LDA": 3.31, "HSE06": 4.9}, {"member": "HfO2", "r²SCAN+rVV10": 3.74, "r²SCAN": 3.84, "PBEsol": 3.34, "LDA": 3.28, "HSE06": 4.89}, {"member": "ZrO2", "r²SCAN+rVV10": 3.69, "r²SCAN": 3.77, "PBEsol": 3.29, "LDA": 3.25, "HSE06": 4.81}], "agreement": {"margin": 0.03, "all methods": {"on_each_member's_sign": {"agree": 3, "disagree": 0}, "on_each_pair's_order": {"agree": 1, "disagree": 0, "too_close_to_tell": 2}}, "r²SCAN against r²SCAN+rVV10": {"on_each_member's_sign": {"agree": 3, "disagree": 0}, "on_each_pair's_order": {"agree": 2, "disagree": 0, "too_close_to_tell": 1}, "mean_difference": 0.0933, "mean_absolute_difference_as_percent_of_the_mean_size": 2.5, "mean_absolute_difference_in_changes_between_members_as_percent_of_their_mean_size": 28.6}, "PBEsol against r²SCAN+rVV10": {"on_each_member's_sign": {"agree": 3, "disagree": 0}, "on_each_pair's_order": {"agree": 2, "disagree": 0, "too_close_to_tell": 1}, "mean_difference": -0.4, "mean_absolute_difference_as_percent_of_the_mean_size": 10.7, "mean_absolute_difference_in_changes_between_members_as_percent_of_their_mean_size": 0.0}, "LDA against r²SCAN+rVV10": {"on_each_member's_sign": {"agree": 3, "disagree": 0}, "on_each_pair's_order": {"agree": 1, "disagree": 0, "too_close_to_tell": 2}, "mean_difference": -0.45, "mean_absolute_difference_as_percent_of_the_mean_size": 12.1, "mean_absolute_difference_in_changes_between_members_as_percent_of_their_mean_size": 28.6}, "HSE06 against r²SCAN+rVV10": {"on_each_member's_sign": {"agree": 3, "disagree": 0}, "on_each_pair's_order": {"agree": 2, "disagree": 0, "too_close_to_tell": 1}, "mean_difference": 1.14, "mean_absolute_difference_as_percent_of_the_mean_size": 30.5, "mean_absolute_difference_in_changes_between_members_as_percent_of_their_mean_size": 42.9}}}, {"quantity": "the barrier to uniform reversal by the tetragonal structure, in meV per formula unit"}, {"quantity": "the barrier to uniform reversal across the cation planes, in meV per formula unit"}, {"quantity": "the barrier on the lowest free path found, in meV per formula unit"}, {"quantity": "the polarisation that reverses by the tetragonal structure, in μC/cm²", "methods_and_checks": ["DFT, from structures that the learned potential PET-MAD proposed. Each semilocal functional has its own relaxations, and any other method is a single point on those of r²SCAN+rVV10. A film is a bulk cell, strained from its own composition's stress-free polar phase. The nearest checks against measurements follow, for r²SCAN+rVV10. The polarisation by the tetragonal route, against spontaneous ones inferred from Y-doped HfO2 films: 12% off on 3 values (mark 20%). This met our marks. That polarisation, against √3 times the remanent one of (111) HfO2 films with Ce, Y or Zr: 2.1 times as large on 5 values (mark 20%); the changes are 46% off; 2 of 2 go the right way. This missed our marks. A remanent value counts only the part of a film that is polar and switches."], "members": [{"member": "Hf0.5Zr0.5O2", "r²SCAN+rVV10": 52.7, "r²SCAN": 51.0, "PBEsol": 53.0, "LDA": 54.7}, {"member": "HfO2", "r²SCAN+rVV10": 53.0, "r²SCAN": 51.2, "PBEsol": 53.2, "LDA": 55.2}, {"member": "ZrO2", "r²SCAN+rVV10": 51.7, "r²SCAN": 50.0, "PBEsol": 52.2, "LDA": 53.0}], "agreement": {"margin": 0.3, "all methods": {"on_each_member's_sign": {"agree": 3, "disagree": 0}, "on_each_pair's_order": {"agree": 2, "disagree": 0, "too_close_to_tell": 1}}, "r²SCAN against r²SCAN+rVV10": {"on_each_member's_sign": {"agree": 3, "disagree": 0}, "on_each_pair's_order": {"agree": 2, "disagree": 0, "too_close_to_tell": 1}, "mean_difference": -1.73, "mean_absolute_difference_as_percent_of_the_mean_size": 3.3, "mean_absolute_difference_in_changes_between_members_as_percent_of_their_mean_size": 7.7}, "PBEsol against r²SCAN+rVV10": {"on_each_member's_sign": {"agree": 3, "disagree": 0}, "on_each_pair's_order": {"agree": 2, "disagree": 0, "too_close_to_tell": 1}, "mean_difference": 0.333, "mean_absolute_difference_as_percent_of_the_mean_size": 0.6, "mean_absolute_difference_in_changes_between_members_as_percent_of_their_mean_size": 23.1}, "LDA against r²SCAN+rVV10": {"on_each_member's_sign": {"agree": 3, "disagree": 0}, "on_each_pair's_order": {"agree": 2, "disagree": 0, "too_close_to_tell": 1}, "mean_difference": 1.83, "mean_absolute_difference_as_percent_of_the_mean_size": 3.5, "mean_absolute_difference_in_changes_between_members_as_percent_of_their_mean_size": 69.2}}}, {"quantity": "the polarisation that reverses across the cation planes, in μC/cm²", "methods_and_checks": ["DFT, from structures that the learned potential PET-MAD proposed. Each semilocal functional has its own relaxations, and any other method is a single point on those of r²SCAN+rVV10. A film is a bulk cell, strained from its own composition's stress-free polar phase. The nearest checks against measurements follow, for r²SCAN+rVV10. The polarisation by the tetragonal route, against spontaneous ones inferred from Y-doped HfO2 films: 12% off on 3 values (mark 20%). This met our marks. That polarisation, against √3 times the remanent one of (111) HfO2 films with Ce, Y or Zr: 2.1 times as large on 5 values (mark 20%); the changes are 46% off; 2 of 2 go the right way. This missed our marks. A remanent value counts only the part of a film that is polar and switches."], "members": [{"member": "Hf0.5Zr0.5O2", "r²SCAN+rVV10": 65.5, "r²SCAN": 66.6, "PBEsol": 65.4, "LDA": 65.6}, {"member": "HfO2", "r²SCAN+rVV10": 66.4, "r²SCAN": 67.4, "PBEsol": 66.1, "LDA": 66.0}, {"member": "ZrO2", "r²SCAN+rVV10": 65.7, "r²SCAN": 67.0, "PBEsol": 65.8, "LDA": 67.0}], "agreement": {"margin": 0.3, "all methods": {"on_each_member's_sign": {"agree": 3, "disagree": 0}, "on_each_pair's_order": {"agree": 1, "disagree": 1, "too_close_to_tell": 1}}, "r²SCAN against r²SCAN+rVV10": {"on_each_member's_sign": {"agree": 3, "disagree": 0}, "on_each_pair's_order": {"agree": 2, "disagree": 0, "too_close_to_tell": 1}, "mean_difference": 1.13, "mean_absolute_difference_as_percent_of_the_mean_size": 1.7, "mean_absolute_difference_in_changes_between_members_as_percent_of_their_mean_size": 33.3}, "PBEsol against r²SCAN+rVV10": {"on_each_member's_sign": {"agree": 3, "disagree": 0}, "on_each_pair's_order": {"agree": 1, "disagree": 0, "too_close_to_tell": 2}, "mean_difference": -0.1, "mean_absolute_difference_as_percent_of_the_mean_size": 0.3, "mean_absolute_difference_in_changes_between_members_as_percent_of_their_mean_size": 44.4}, "LDA against r²SCAN+rVV10": {"on_each_member's_sign": {"agree": 3, "disagree": 0}, "on_each_pair's_order": {"agree": 1, "disagree": 1, "too_close_to_tell": 1}, "mean_difference": 0.333, "mean_absolute_difference_as_percent_of_the_mean_size": 0.9, "mean_absolute_difference_in_changes_between_members_as_percent_of_their_mean_size": 188.9}}}]}